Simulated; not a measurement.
{"formula": "La4Ag3Ga2", "space_group": "P-3m1", "property": "Bader charges", "method": {"name": "r²SCAN, with Bader's analysis of the density", "program": "our DFT code", "known_error": "In our tests on over 100 crystals, our DFT code's and VASP's mean charges of an element differed by 0.01 e in the median, and by about 0.3 e at most, in perchlorates, where our DFT code's match a calculation with all the electrons."}, "notes": ["Sites are numbered by element in the order of the structure's list, and are given only where an element's atoms differ by 0.05 e or more.", "A Bader charge is not an oxidation state: in a salt it's usually smaller, and in an alloy it also counts how the atoms share the space.", "Our own script averages the atoms' charges, and gives any maximum of the density on a bond between two like atoms of a non-metal or metalloid to those atoms.", "Electrons between the atoms, as in an electride, count as an atom's unless the density has a maximum there."], "structure": {"cell": {"a": 5.177, "c": 10.089}, "sites": [["La", "2c", 0, 0, 0.3407], ["La", "2d", "1/3", "2/3", 0.1167], ["Ag", "1a", 0, 0, 0], ["Ag", "2d", "1/3", "2/3", 0.5104], ["Ga", "2d", "1/3", "2/3", 0.7841]], "relaxed_in": "r²SCAN", "starting_structure": "a calculated one from the Alexandria database"}, "values": {"mean_charges_e": {"La": 1.22, "Ag": -0.83, "Ga": -1.21}, "charges_of_unlike_sites_e": {"Ag1": -1.05, "Ag2": -0.72}, "mean_basin_volumes_Å3": {"La": 24.8, "Ag": 26.3, "Ga": 28.1}}, "ground_state": {"method": "r²SCAN", "program": "our DFT code", "energy_above_hull_meV_per_atom": 112, "magnetic_order": "none"}, "run_times": {"this_property": ["Our DFT code, r²SCAN single point with Bader charges (9 atoms, 450 k-points): 45 s on 4 vCPUs (Intel Xeon)."]}}